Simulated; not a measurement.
{"formula": "Pd5Al6", "space_group": "Immm", "property": "Bader charges", "method": {"name": "r²SCAN, with Bader's analysis of the density", "program": "our DFT code", "known_error": "In our tests on over 100 crystals, our DFT code's and VASP's mean charges of an element differed by 0.01 e in the median, and by about 0.3 e at most, in perchlorates, where our DFT code's match a calculation with all the electrons."}, "notes": ["Sites are numbered by element in the order of the structure's list, and are given only where an element's atoms differ by 0.05 e or more.", "A Bader charge is not an oxidation state: in a salt it's usually smaller, and in an alloy it also counts how the atoms share the space.", "Our own script averages the atoms' charges, and gives any maximum of the density on a bond between two like atoms of a non-metal or metalloid to those atoms.", "Electrons between the atoms, as in an electride, count as an atom's unless the density has a maximum there."], "values": {"mean_charges_e": {"Pd": -2.1, "Al": 1.75}, "charges_of_unlike_sites_e": {"Pd1": -2.51, "Pd2": -2.43, "Pd3": -1.55, "Al1": 1.68, "Al2": 1.78}, "mean_basin_volumes_Å3": {"Pd": 23.8, "Al": 7.5}}, "structure": {"cell": {"a": 4.241, "b": 6.127, "c": 12.646}, "sites": [["Pd", "2a", 0, 0, 0], ["Pd", "4i", 0, 0, 0.3298], ["Pd", "4j", 0.5, 0, 0.1681], ["Al", "4h", 0, 0.2334, 0.5], ["Al", "8l", 0, 0.2588, 0.1598]], "relaxed_in": "r²SCAN", "starting_structure": "a calculated one from the Alexandria database"}, "ground_state": {"method": "r²SCAN", "program": "our DFT code", "energy_above_hull_meV_per_atom": 43, "magnetic_order": "none"}, "run_times": {"this_property": ["Our DFT code, r²SCAN single point with Bader charges (11 atoms, 540 k-points): 30 s on 4 vCPUs (AMD EPYC)."]}}